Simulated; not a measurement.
{"formula": "SrY2Al9", "space_group": "R-3m", "property": "orbital make-up of the electronic states", "method": {"name": "r²SCAN, with Löwdin's projections of the states", "program": "our DFT code", "known_error": "In our tests on 61 crystals, our DFT code and VASP agreed within 0.05 eV on a centre and 1 point on a share nine times in ten, but another choice of orbitals often changes a share by 10 to 60% of itself, and typically moves a centre by 0.1 eV, or by 0.3 for an early metal's d and 0.7 for a metal's p."}, "notes": ["Our DFT code projects the states on free atoms' orbitals, made orthogonal by Löwdin's method, and our own script averages over energy, so counts and shares are approximate.", "A shell's centre is the mean energy of the middle 80% of its filled states, over all its element's atoms, and its marks are the means around their 10% and 90% points. Its count includes its share of the bonds, so a formally empty shell has one too.", "Energies are from the Fermi level, and states are counted down to −17 eV. A shell may have gaps between its marks, so its centre is a mean and needn't be a level. Weight in a distant band can pull a mark far out, and the centre too.", "Densities of states are of both spins, and are converged to about 5%, except beside narrow peaks and in dips. Those at the Fermi level are averaged over about 0.1 eV, so beside a steep edge they take in its tail.", "The rest of the states lies in shells that aren't named, such as most elements' outer s, or in no orbital, as between the atoms. Most metals' empty p shells aren't projected on, so their neighbours' counts and shares take in part of that weight.", "The empty d shell of Sr is projected on for the shares, and not for the counts.", "The d shells of Sr and Y are wide enough to take in part of the neighbours' states, so their weight in the filled states and at the Fermi level can be too high."], "structure": {"cell": {"a": 5.652, "c": 26.322}, "sites": [["Sr", "3a", 0, 0, 0], ["Y", "6c", 0, 0, 0.1424], ["Al", "3b", 0, 0, 0.5], ["Al", "6c", 0, 0, 0.3361], ["Al", "18h", 0.1627, 0.8373, 0.2486]], "relaxed_in": "r²SCAN", "starting_structure": "a calculated one from the Alexandria database"}, "values": {"filled_shells": {"Y 4d": {"electrons_per_atom": 2.2, "centre_eV": -2.04, "lower_mark_eV": -5.5, "upper_mark_eV": -0.4}, "Al 3p": {"electrons_per_atom": 2.2, "centre_eV": -3.54, "lower_mark_eV": -7.6, "upper_mark_eV": -0.9}}, "states_at_the_fermi_level_per_eV_per_atom": 0.36, "mean_states_per_eV_per_atom_in_ranges_from_the_fermi_level": {"−1.5 to 0 eV": 0.4, "−0.3 to 0 eV": 0.41, "0 to 0.3 eV": 0.46, "0 to 1.5 eV": 0.53}, "shares_at_the_fermi_level_percent": {"Al 3p": 45, "Y 4d": 24, "Sr 4d": 7, "the rest": 24}, "states_at_the_fermi_level_per_eV_per_atom_of_its_element": {"Sr 4d": 0.29, "Y 4d": 0.52, "Al 3p": 0.21}}, "ground_state": {"method": "r²SCAN", "program": "our DFT code", "energy_above_hull_meV_per_atom": 43, "magnetic_order": "none"}, "notes_on_the_results": {"notes": ["Within 1.5 eV of the Fermi level the density of states, per eV and atom and averaged over about 0.1 eV, is highest (0.69) at +1.40 eV. Within 1.5 eV of the Fermi level it is lowest (0.34) at −0.60 eV."]}, "run_times": {"this_property": ["Our DFT code, r²SCAN single point with density of states, 2 runs (12 atoms, 8×8×8 k-mesh, 14×14×14 k-mesh for the density of states): 23 to 26 s each on 16 vCPUs (AMD EPYC).", "Of these, the runs added for the analysis of the shells (methods run: r²SCAN) used 6.1 vCPU-minutes.", "Of these, the runs added for the analysis of the Fermi level (methods run: r²SCAN) used 6.9 vCPU-minutes.", "A calculation may also rest on runs that weren't added for it."]}}